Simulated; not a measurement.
{"formula": "Ta2NiSe7", "space_group": "C2/m", "property": "electric field gradients and quadrupole couplings", "method": {"name": "r²SCAN+rVV10", "program": "our DFT code", "known_error": "In our tests on 74 crystals, 83 quadrupole couplings of various elements lay typically 10% from the measured ones, and within 25% four times in five, though small ones can be far off."}, "notes": ["The gradients are for atoms at rest. Vzz is the tensor's principal value of largest size. A coupling is the size of eQVzz/h, for the isotope's tabulated quadrupole moment Q (Stone, IAEA, INDC(NDS)-0833, 2021). A site's number counts its element's sites in the structure's order.", "Spin–orbit coupling is left out, which can move the gradients at and beside Ta. In our tests it moved some heavy elements' by next to nothing, and Bi's in Bi₂Se₃ by over half.", "The gradient at Ni is less sure than the known error says. In our repeats of gradients over 0.3 × 10²¹ V/m² that passed our other checks, our DFT code's and VASP's sizes differed by over a quarter at 17 of 48 sites of Ni and 12 of 44 of Ir, against 4% of all others."], "caution": "Some of these results are doubtful; see the notes after them.", "structure": {"cell": {"a": 13.997, "b": 3.495, "c": 18.633, "beta": 108.59}, "sites": [["Ni", "4i", 0.1896, 0, 0.2112], ["Ta", "4i", 0.2723, 0, 0.9106], ["Ta", "4i", 0.3477, 0, 0.6012], ["Se", "4i", 0.0223, 0, 0.4178], ["Se", "4i", 0.0668, 0, 0.2943], ["Se", "4i", 0.1353, 0, 0.9879], ["Se", "4i", 0.2394, 0, 0.7004], ["Se", "4i", 0.3002, 0, 0.4465], ["Se", "4i", 0.3429, 0, 0.1727], ["Se", "4i", 0.4161, 0, 0.8607]], "relaxed_in": "r²SCAN+rVV10", "starting_structure": "a calculated one from the Materials Project"}, "values": {"sites": {"Ni": {"Vzz_1e21_V_per_m2": -5.67, "asymmetry": 0.29, "Vzz_axis": "towards a neighbouring Se", "isotope": "61Ni", "quadrupole_coupling_size_MHz": 22.2, "highest_NQR_line_MHz": 11.3}, "Ta1": {"Vzz_1e21_V_per_m2": -17.4, "asymmetry": 0.33, "isotope": "181Ta", "quadrupole_coupling_size_MHz": 1330, "highest_NQR_line_MHz": 282}, "Ta2": {"Vzz_1e21_V_per_m2": -4.26, "asymmetry": 0.2, "isotope": "181Ta", "quadrupole_coupling_size_MHz": 326, "highest_NQR_line_MHz": 69.7}, "Se1": {"Vzz_1e21_V_per_m2": 21.8, "asymmetry": 0.03}, "Se2": {"Vzz_1e21_V_per_m2": 38.2, "asymmetry": 0.12}, "Se3": {"Vzz_1e21_V_per_m2": -3.82, "asymmetry": 0.42}, "Se4": {"Vzz_1e21_V_per_m2": -17.9, "asymmetry": 0.38}, "Se5": {"Vzz_1e21_V_per_m2": 8.23, "asymmetry": 0.98}, "Se6": {"Vzz_1e21_V_per_m2": 13.1, "asymmetry": 0.3}, "Se7": {"Vzz_1e21_V_per_m2": -18.3, "asymmetry": 0.18}}}, "ground_state": {"method": "r²SCAN+rVV10", "program": "our DFT code", "energy_above_hull_meV_per_atom": 10, "magnetic_order": "none"}, "notes_on_the_results": {"notes": ["By Löwdin's projections, Ni's d orbitals hold 8.74 electrons, and dxy + dx²−y² − (dxz + dyz)/2 − dz² is −0.23, with z along the axis of Vzz. These counts move charge from anions to cations, so they compare only between sites with like neighbours, and to about 0.03 electron. A positive imbalance makes Vzz more positive, but uneven p orbitals, which aren't counted, often outweigh it.", "At Ta1, Ta2, Se1, Se2, Se3, Se4, Se5, Se6 and Se7, a coarser mesh of k-points may change the gradient by up to a quarter, or by 0.04 × 10²¹ V/m² where it is small.", "Where the asymmetry is near 1, Vzz's sign and axis say little."]}, "run_times": {"this_property": ["Our DFT code, r²SCAN+rVV10 single point with electric field gradients, 2 runs (20 atoms): 39 s (480 k-points) and 39 s (216 k-points) on 16 vCPUs (AMD EPYC).", "Our DFT code, r²SCAN+rVV10 single point (20 atoms, 216 k-points): 31 s on 16 vCPUs (AMD EPYC).", "Together these used 29 vCPU-minutes."]}}